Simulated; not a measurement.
{"formula": "CsSbS2", "space_group": "P2_1/c", "property": "relaxed structure and ground state", "method": {"name": "vdW-DF-cx", "program": "VASP 6.6.1", "in_general": "The crystal is relaxed with density functional theory in VASP, a plane-wave PAW code, using vdW-DF-cx, a nonlocal van der Waals functional, with spin. DFT starts from a learned potential's guess (PET-MAD or PET-OMat) where that lies near the starting structure, and from the starting structure too where the guess goes far. A few collinear magnetic orders are tried wherever a moment survives, and the relaxation keeps the starting symmetry unless such an order lowers it. All this is at 0 K, for perfectly ordered crystals, without zero-point energy, spin–orbit coupling or a Hubbard U. VASP gives the energies, forces and stresses, and our own optimiser moves the atoms and the cell, with the stress corrected for the finite cutoff."}, "values": {"volume_Å3_per_atom": 31.5, "density_g_per_cm3": 4.2, "formation_energy_eV_per_atom": -0.803, "band_gap_eV": 1.73, "least_direct_gap_eV": 1.96, "magnetic_order": "none"}, "structure": {"cell": {"a": 7.421, "b": 9.737, "c": 7.153, "beta": 102.8}, "sites": [["Cs", "4e", 0.155, 0.0644, 0.2897], ["Sb", "4e", 0.4123, 0.6696, 0.3684], ["S", "4e", 0.1818, 0.7461, 0.5464], ["S", "4e", 0.3241, 0.0678, 0.7984]], "relaxed_in": "vdW-DF-cx", "starting_structure": "a measured one from the Crystallography Open Database", "before_relaxation": {"space_group": "P2_1/c", "cell": {"a": 7.715, "b": 9.784, "c": 7.059, "beta": 101.44}, "sites": [["Cs", "4e", 0.1556, 0.0738, 0.2877], ["Sb", "4e", 0.3987, 0.6651, 0.3505], ["S", "4e", 0.1885, 0.7451, 0.5447], ["S", "4e", 0.3118, 0.0662, 0.8022]]}}, "measured": ["Measured at an unlisted temperature: a = 7.715 Å, b = 9.784 Å, c = 7.059 Å and β = 101.44° (Doklady Akademii Nauk SSSR 251, 603, 1980; COD 1530125). The relaxed volume is 3.5% smaller. In the measured cell, the relaxed fractional coordinates put every atom within 0.16 Å of its measured place. One Sb atom's 3 nearest S in the measured crystal lie at a mean of 2.47 Å, and in the relaxed one the same atoms lie at a mean of 2.52 Å. Either the calculation or the measurement may be at fault, since published coordinates are often much less sure than the cell."], "notes_on_the_results": {"notes": ["Relaxed CsSbS₂: space group P2_1/c, 16 atoms in the primitive cell, 31.50 Å³ per atom, 4.20 g/cm³", "Neighbours: Cs has 9 S at 3.51 to 4.25 Å and 3 Sb (1 at 3.77, 1 at 4.24 and 1 at 4.27 Å). Sb has 4 S at 2.42 to 2.90 Å [SbS₄, with angles of 87 to 176°]. S1 has 2 Sb at 2.46 and 2.68 Å (99° apart) and 4 Cs at 3.51 to 3.59 Å. S2 has 2 Sb at 2.42 and 2.90 Å (93° apart) and 5 Cs at 3.58 to 4.25 Å. The shortest Sb–Sb distance is 3.88 Å.", "Formation energy: −0.803 eV per atom, from bcc Cs (space group Im-3m), rhombohedral Sb (space group R-3m) and orthorhombic S₈ (space group Fddd).", "Magnetism: no moments survive from a start with parallel spins.", "Band gap (vdW-DF-cx): 1.73 eV, indirect, from a point near k = (0.01, 0, −0.39) to a point near k = (0.31, 0, 0). The least direct gap is 1.96 eV, at a point near k = (0.26, 0.19, 0.04). Here k is in the reciprocal axes of the conventional cell."]}, "run_times": {"this_calculation": ["VASP, vdW-DF-cx single point, 2 runs (16 atoms): 82 s (12 k-points, spin-polarised, light settings) and 2.4 min (40 k-points) on 32 vCPUs (AMD EPYC).", "The learned potential PET-OMat, finite-difference Hessian to precondition DFT's relaxation (16 atoms): 10 s on 4 vCPUs (AMD EPYC).", "VASP, vdW-DF-cx relaxation (16 atoms, 12 k-points, 5 steps): 4.6 min on 32 vCPUs (AMD EPYC).", "VASP, vdW-DF-cx single point with band energies (16 atoms, 20 k-points, bands at 185 k-points): 11 min on 32 vCPUs (AMD EPYC).", "Together these used 10 vCPU-hours."]}}